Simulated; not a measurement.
{"material": "amorphous SiO₂/largely crystalline HfO₂ with an oxide layer of 50% Ba and 50% Rb", "family": "dipole layers between amorphous silica and largely crystalline hafnia", "design": {"dopant": "Ba", "codopant": "Rb", "share": 50}, "added_cations_1e14_per_cm2": {"Ba": 3.63, "Rb": 3.63}, "method": "Learned potentials made this structure. NEP89 quenched the two films, and PET-MAD relaxed them, and then, with every mass set to 25 u, melted the middle of the stack at 5000 K, held it at 3200 K for 4.5 ps, cooled it to 1400 K in 9 ps and then to 100 K, and relaxed it. r²SCAN at 500 eV (PAW, Γ point, dipole correction) then relaxed it for up to 12 steps, towards 0.12 eV/Å. Atoms tagged 0 stayed where the potentials put them, and those tagged 2 moved as one body. The undoped stacks' and crystalline oxides' values were calculated beforehand in the DFT code, with the same PAW files. A threshold shift is the vacuum step of a blank, which is the same stack with a layer of HfO₂, less this stack's.", "check_against_measurements": "This method missed its check: for six elements, differences between mean shifts were 0.32 V off, where 0.25 was allowed and predicting no change gives 0.44. That supports a large change's direction, and not its size. The other quantities are unchecked. No measured shift was compared for Ba. No measured shift was compared for Rb.", "limits": "There is no silicon channel, gate metal or fixed charge, and the layer was put at the interface by hand. The potentials have no explicit long-range electrostatics. PET-MAD's energies favour large dipoles more than r²SCAN's do, so it probably exaggerates differences between layers. The slab's free faces can set its gap. The melt's height is fixed by an assumed volume for each oxide, which the added thickness mostly repeats.", "note": "This is one small glass. Its step scatters from glass to glass by 0.6 to 1.2 V, depending on the layer, so only the mean of many is a prediction. A state's shares are as the DFT code divides it among the atoms, and another division would give other shares.", "zero_of_the_shifts": "The blank only adds HfO₂ to HfO₂, which should shift nothing, yet its vacuum step lies 0.26 ± 0.05 V from that of the stack with no layer, for an unknown cause. So the zero of these shifts is unsure by about that much, and those from the blank were mostly more negative than the measured ones.", "threshold_shift_of_all_cells_V": {"mean": -1.64, "standard_error": 0.106, "cells": 126, "mean_from_the_stack_with_no_layer": -1.378}, "r2SCAN": {"vacuum_step_hafnia_less_silica_eV": -0.139, "slab_gap_eV": 3.428, "highest_filled_state_shares": {"O": 0.93, "Si": 0.0, "Hf": 0.04, "Rb": 0.02, "Ba": 0.01}, "lowest_empty_state_shares": {"O": 0.59, "Si": 0.35, "Hf": 0.0, "Rb": 0.03, "Ba": 0.03}, "threshold_shift_V": -1.651, "largest_force_left_eV_per_angstrom": 0.19, "dopants": {"Ba": {"effective_coordination_number": 5.21, "oxygen_bond_angstrom": 2.678, "share_of_its_oxygens_on_Si": 0.47, "share_of_its_oxygens_on_Hf": 0.58}, "Rb": {"effective_coordination_number": 4.73, "oxygen_bond_angstrom": 2.829, "share_of_its_oxygens_on_Si": 0.5, "share_of_its_oxygens_on_Hf": 0.5}}, "Si_O_Si_bridges": 45, "oxygens_on_one_Si": 6, "O_O_bonds": 0}, "structure_from_the_learned_potentials": {"cell_angstrom": [10.5, 10.5, 30.0], "elements": "O O Si O Si O Si O O O O Si O Si O O Si O O O O O O Si O O O O Si O O O Si Si Si O O Si O O Si O Si O O Si Si O O Si O Si Si O Si Si O O O O O O O O O O O Si O O Si Si Hf O O Hf O Hf Hf O O O O O O Hf O Hf O O O O O Hf Hf O Hf Hf O O Hf Hf O O Hf Hf Hf O O Hf O Hf O O O O O O Hf Hf O O O Hf O Hf O O O O O O O O O O O O Hf O O O Hf Hf O O Rb Ba Rb O Ba Rb Ba O Ba Rb O O", "tags": "11100011000100101010111111001111011110100100110001010000101110011011010122222211221222221121222212211121121121211122221212121121112111112112112111111111111111", "positions_angstrom": [[7.197, 3.361, 10.861], [3.238, 5.139, 10.242], [0.674, 5.087, 12.438], [10.055, 2.446, 9.198], [4.059, 4.326, 6.248], [10.076, 6.903, 8.04], [3.383, 5.171, 11.837], [8.528, 3.669, 13.124], [9.13, 8.247, 6.161], [6.52, 6.773, 8.003], [8.006, 0.011, 6.093], [4.876, 9.212, 10.844], [5.602, 4.932, 6.182], [1.937, 6.441, 5.94], [1.256, 7.729, 10.024], [5.473, 0.71, 6.83], [6.152, 6.414, 11.078], [7.048, 4.171, 8.235], [0.033, 10.301, 14.355], [9.766, 10.467, 7.946], [8.889, 0.437, 10.405], [5.361, 7.839, 10.03], [4.641, 10.26, 9.64], [3.288, 0.667, 9.62], [4.835, 3.099, 9.425], [9.92, 5.902, 13.148], [3.003, 5.303, 5.402], [2.064, 6.485, 7.565], [1.927, 8.963, 10.901], [7.085, 5.695, 12.248], [2.002, 3.171, 9.328], [4.685, 6.144, 12.09], [3.913, 1.186, 6.674], [1.503, 10.118, 13.77], [6.277, 3.853, 9.609], [0.993, 2.147, 11.476], [2.067, 5.928, 12.453], [9.46, 9.825, 6.456], [5.785, 5.323, 9.998], [7.665, 1.368, 8.288], [1.809, 9.397, 6.198], [7.544, 7.322, 10.366], [6.841, 5.403, 7.18], [6.835, 9.361, 8.206], [1.204, 9.307, 12.296], [0.639, 3.088, 10.202], [6.793, 7.977, 9.062], [0.389, 10.054, 5.672], [3.007, 0.001, 5.965], [2.481, 2.104, 12.145], [3.948, 2.685, 5.956], [3.418, 3.937, 9.192], [1.074, 7.456, 8.401], [0.328, 6.162, 5.635], [9.141, 1.09, 8.962], [9.542, 6.713, 6.513], [0.584, 3.903, 13.6], [3.537, 4.511, 7.729], [2.337, 1.08, 13.4], [5.99, 3.213, 13.177], [0.322, 4.538, 10.928], [3.166, 1.264, 8.12], [1.465, 8.93, 7.76], [3.476, 1.513, 10.999], [5.914, 9.545, 11.982], [2.218, 7.992, 5.436], [9.269, 4.532, 15.594], [7.081, 4.052, 12.435], [8.254, 5.712, 6.4], [1.985, 10.252, 9.927], [6.946, 0.243, 7.336], [9.59, 4.498, 14.068], [9.841, 8.889, 24.161], [2.837, 2.391, 22.592], [8.086, 4.795, 24.587], [8.089, 0.981, 23.072], [9.835, 2.394, 22.589], [4.588, 0.981, 23.075], [4.581, 0.34, 19.094], [8.042, 6.323, 20.948], [2.837, 7.639, 22.575], [1.089, 10.033, 24.593], [1.143, 1.113, 20.989], [8.092, 10.038, 24.593], [9.839, 5.112, 22.773], [6.339, 8.89, 24.165], [6.337, 10.366, 22.783], [1.09, 6.227, 23.055], [2.952, 7.001, 18.505], [9.598, 6.68, 18.445], [4.585, 10.037, 24.598], [7.814, 9.67, 17.502], [9.844, 7.64, 22.573], [2.839, 3.645, 24.173], [6.338, 3.648, 24.168], [8.086, 2.352, 24.544], [2.628, 2.708, 20.409], [9.837, 3.646, 24.171], [9.84, 10.366, 22.777], [4.782, 10.152, 17.25], [4.582, 5.508, 18.672], [6.525, 7.614, 20.441], [4.59, 2.35, 24.549], [1.112, 6.34, 20.94], [6.515, 2.734, 20.449], [1.089, 0.98, 23.071], [9.816, 7.229, 20.265], [0.806, 3.47, 19.978], [1.088, 7.591, 24.531], [1.297, 10.392, 19.24], [1.089, 4.789, 24.589], [7.89, 10.426, 19.291], [4.414, 7.642, 16.316], [1.323, 7.055, 15.985], [6.339, 5.113, 22.767], [8.091, 7.597, 24.526], [6.334, 2.392, 22.588], [2.84, 5.11, 22.775], [2.547, 8.286, 16.631], [8.089, 6.23, 23.053], [6.404, 1.444, 18.888], [4.59, 4.794, 24.589], [8.025, 1.17, 21.023], [2.838, 8.888, 24.163], [3.279, 4.241, 19.462], [6.066, 8.566, 17.072], [1.084, 2.346, 24.546], [2.756, 1.413, 18.83], [3.172, 9.523, 19.829], [5.918, 4.451, 19.811], [6.341, 7.642, 22.574], [6.942, 8.214, 15.387], [8.36, 8.742, 20.257], [1.271, 9.701, 17.393], [8.367, 3.389, 19.766], [5.986, 9.479, 19.764], [4.592, 7.596, 24.526], [4.589, 1.639, 20.83], [2.642, 7.614, 20.377], [2.838, 10.364, 22.779], [6.234, 7.031, 18.506], [4.582, 6.798, 20.803], [4.589, 6.228, 23.054], [9.843, 2.307, 20.477], [3.452, 8.673, 11.412], [3.142, 3.617, 12.415], [9.169, 8.343, 12.2], [4.806, 8.008, 13.942], [10.248, 1.604, 16.306], [5.151, 4.679, 17.09], [7.628, 0.993, 12.358], [4.548, 2.568, 15.495], [9.569, 8.196, 16.144], [2.563, 9.318, 14.708], [7.768, 4.896, 17.75], [1.15, 4.935, 17.612], [9.844, 0.795, 19.043], [0.781, 8.692, 20.108]]}, "structure_after_r2SCAN": {"cell_angstrom": [10.5, 10.5, 30.0], "elements": "O O Si O Si O Si O O O O Si O Si O O Si O O O O O O Si O O O O Si O O O Si Si Si O O Si O O Si O Si O O Si Si O O Si O Si Si O Si Si O O O O O O O O O O O Si O O Si Si Hf O O Hf O Hf Hf O O O O O O Hf O Hf O O O O O Hf Hf O Hf Hf O O Hf Hf O O Hf Hf Hf O O Hf O Hf O O O O O O Hf Hf O O O Hf O Hf O O O O O O O O O O O O Hf O O O Hf Hf O O Rb Ba Rb O Ba Rb Ba O Ba Rb O O", "tags": "11100011000100101010111111001111011110100100110001010000101110011011010122222211221222221121222212211121121121211122221212121121112111112112112111111111111111", "positions_angstrom": [[7.194, 3.427, 10.866], [3.206, 5.251, 10.168], [0.587, 5.291, 12.28], [10.055, 2.446, 9.198], [4.059, 4.326, 6.248], [10.076, 6.903, 8.04], [3.326, 5.344, 11.761], [8.497, 3.83, 13.13], [9.13, 8.247, 6.161], [6.52, 6.773, 8.003], [8.006, 0.011, 6.093], [4.834, 9.186, 10.914], [5.602, 4.932, 6.182], [1.937, 6.441, 5.94], [1.215, 7.782, 10.015], [5.473, 0.71, 6.83], [6.104, 6.498, 11.095], [7.048, 4.171, 8.235], [-0.07, 10.733, 14.15], [9.766, 10.467, 7.946], [8.86, 0.453, 10.405], [5.338, 7.873, 10.008], [4.659, 10.324, 9.767], [3.299, 0.713, 9.641], [4.827, 3.158, 9.447], [9.8, 6.138, 12.846], [3.003, 5.303, 5.402], [2.064, 6.485, 7.565], [1.879, 9.033, 10.881], [6.999, 5.768, 12.279], [1.984, 3.234, 9.288], [4.629, 6.283, 12.054], [3.913, 1.186, 6.674], [1.401, 10.411, 13.63], [6.269, 3.916, 9.623], [0.967, 2.326, 11.471], [1.995, 6.108, 12.324], [9.46, 9.825, 6.456], [5.782, 5.381, 10.014], [7.665, 1.368, 8.288], [1.809, 9.397, 6.198], [7.534, 7.363, 10.375], [6.841, 5.403, 7.18], [6.835, 9.361, 8.206], [1.136, 9.493, 12.23], [0.612, 3.178, 10.15], [6.793, 7.977, 9.062], [0.389, 10.054, 5.672], [3.007, 0.001, 5.965], [2.468, 2.304, 12.093], [3.948, 2.685, 5.956], [3.409, 3.985, 9.2], [1.074, 7.456, 8.401], [0.328, 6.162, 5.635], [9.141, 1.09, 8.962], [9.542, 6.713, 6.513], [0.491, 4.245, 13.567], [3.537, 4.511, 7.729], [2.298, 1.338, 13.359], [5.973, 3.26, 13.151], [0.285, 4.661, 10.794], [3.166, 1.264, 8.12], [1.465, 8.93, 7.76], [3.43, 1.649, 10.964], [5.863, 9.403, 12.085], [2.218, 7.992, 5.436], [9.087, 5.16, 15.434], [7.055, 4.128, 12.424], [8.254, 5.712, 6.4], [1.99, 10.306, 9.895], [6.946, 0.243, 7.336], [9.465, 4.88, 13.945], [9.384, 10.159, 23.962], [2.381, 3.661, 22.394], [7.63, 6.065, 24.389], [7.633, 2.251, 22.874], [9.379, 3.664, 22.391], [4.132, 2.251, 22.877], [4.109, 1.522, 18.889], [7.588, 7.559, 20.764], [2.381, 8.909, 22.377], [0.632, 11.303, 24.394], [0.71, 2.322, 20.769], [7.636, 11.308, 24.395], [9.383, 6.382, 22.574], [5.883, 10.16, 23.966], [5.881, 11.636, 22.585], [0.634, 7.497, 22.857], [2.373, 8.034, 18.414], [9.157, 7.859, 18.296], [4.129, 11.307, 24.4], [7.344, 10.932, 17.262], [9.388, 8.91, 22.374], [2.383, 4.915, 23.975], [5.882, 4.918, 23.97], [7.63, 3.622, 24.346], [2.219, 3.948, 20.162], [9.381, 4.916, 23.973], [9.384, 11.636, 22.578], [4.303, 11.317, 17.036], [4.174, 6.736, 18.233], [6.076, 8.822, 20.26], [4.134, 3.62, 24.35], [0.645, 7.564, 20.766], [6.066, 3.97, 20.206], [0.633, 2.25, 22.873], [9.362, 8.458, 20.107], [0.393, 4.724, 19.906], [0.632, 8.861, 24.333], [0.842, 11.577, 19.065], [0.633, 6.059, 24.39], [7.466, 11.668, 19.066], [4.023, 8.554, 16.62], [0.796, 8.042, 15.98], [5.882, 6.383, 22.569], [7.635, 8.867, 24.328], [5.878, 3.662, 22.39], [2.384, 6.38, 22.576], [2.089, 9.212, 16.617], [7.633, 7.5, 22.855], [5.935, 2.65, 18.663], [4.134, 6.064, 24.391], [7.572, 2.4, 20.798], [2.382, 10.158, 23.965], [2.92, 5.347, 19.042], [5.644, 9.745, 17.016], [0.628, 3.616, 24.347], [2.284, 2.593, 18.592], [2.734, 10.694, 19.625], [5.493, 5.622, 19.388], [5.884, 8.913, 22.376], [6.496, 9.066, 15.4], [7.906, 9.981, 20.028], [0.914, 10.756, 17.232], [7.938, 4.596, 19.558], [5.537, 10.632, 19.423], [4.136, 8.866, 24.328], [4.138, 2.857, 20.601], [2.193, 8.799, 20.228], [2.382, 11.634, 22.581], [5.91, 8.151, 18.358], [4.141, 8.014, 20.612], [4.133, 7.499, 22.856], [9.419, 3.52, 20.285], [3.377, 8.684, 11.408], [3.121, 3.806, 12.365], [9.072, 8.597, 12.19], [4.58, 7.844, 14.311], [11.08, 2.52, 15.736], [4.774, 5.923, 16.602], [7.432, 1.04, 12.37], [4.81, 3.264, 15.639], [9.147, 9.384, 16.119], [2.465, 9.671, 14.588], [7.442, 6.054, 17.523], [0.607, 5.938, 17.503], [9.422, 1.995, 18.824], [0.333, 9.908, 19.951]]}, "run_times": ["melt and quench of 2 cells with the learned potential PET-MAD, 64 runs (158 atoms): 2,030 to 7,822 s each on 4 vCPUs (AMD EPYC, Intel Xeon).", "r²SCAN relaxation, 126 runs (158 atoms): 132 to 1,208 s each on 16 vCPUs (AMD EPYC, Intel Xeon).", "HSE06 single point, 4 runs (158 atoms): 403 to 913 s each on 16 vCPUs (AMD EPYC, Intel Xeon)."]}